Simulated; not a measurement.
{"formula": "SrCaNi4Si2", "space_group": "P-6m2", "property": "optical response and colour of a metal", "method": {"name": "r²SCAN", "program": "dft", "known_error": "In our tests on 21 metals, its reflectance near 633 nm missed the measured one by 4 percentage points in the median, but by 19 to 28 in copper, TiN and AuAl₂, and in an earlier test by 38 in VN."}, "notes": ["The spectrum is that of independent particles, without local fields or spin–orbit coupling. The free electrons' damping isn't calculated, but taken as 0.1 eV. The transitions between bands are smeared by 0.1 eV, and their lifetimes, which would smooth peaks and dips, are left out.", "A reflectance is a flat surface's at normal incidence, and the colour is that of its mirror reflection in daylight. They and ε are means over polarisations. The film is free-standing and has that mean ε, and the sunlight is AM1.5G. The sphere is far smaller than the wavelength, and a value for a range is a mean over photon energy. The dip is the lowest clear local minimum from 390 to 750 nm, and its place is only rough.", "The lowest plasmon is taken as the first energy at which ε₁ rises through zero with an ε₂ under 2, or under 5 if that zero is sharp. The strongest peak of energy loss can lie far higher."], "structure": {"cell": {"a": 3.981, "c": 10.203}, "sites": [["Sr", "1a", 0, 0, 0], ["Ca", "1d", "1/3", "2/3", 0.5], ["Ni", "2g", 0, 0, 0.2944], ["Ni", "2h", "1/3", "2/3", 0.2231], ["Si", "2i", "2/3", "1/3", 0.2591]], "relaxed_in": "r²SCAN", "starting_structure": "a calculated one from the Open Quantum Materials Database"}, "values": {"unscreened_plasma_energy_of_free_electrons_eV": 5.48, "least_unscreened_plasma_energy_over_polarisations_eV": 1.68, "polarisation_of_plasmon_and_onset": "across c", "lowest_plasmon_eV": 4.19, "interband_onset_eV": null, "width_of_clear_window_above_plasmon_eV": 0.0, "reflectance_percent": {"450 nm": 48, "550 nm": 45, "633 nm": 49, "650 nm": 51}, "permittivity_at_633_nm": {"ε1": -1.6, "ε2": 9.9}, "dip_in_reflectance": {"wavelength_nm": 570, "reflectance_percent": 43}, "interband_ε2": {"0.5 eV": 13, "0.75 eV": 5.8, "1 eV": 4.9, "1.25 eV": 9.6, "1.5 eV": 14, "2 eV": 9.5, "3 eV": 7.1, "5 eV": 4.8}, "plasmonic_quality_−ε1/ε2_at_633_nm": 0.16, "colour_CIELAB": {"L*": 74, "a*": 1, "b*": -2, "C*": 2}, "sunlight_absorbed_by_an_opaque_piece_percent": 41, "daylight_through_a_10_nm_film_percent": 38, "width_of_hyperbolic_range_eV": 0.75, "absorption_of_a_small_sphere_in_water_um2_per_um3": {"400 to 700 nm": 27, "700 to 1350 nm": 5.9}, "mean_interband_ε2_from_800_to_2500_nm": 8.5}, "ground_state": {"method": "r²SCAN", "program": "dft", "energy_above_hull_meV_per_atom": 7, "magnetic_order": "none"}, "notes_on_the_results": {"notes": ["The free electrons' plasma energy is 5.48 eV (6.6 across c and 1.7 along c). The plasmon is given for light polarised across c, where the crystal conducts best. With the transitions between bands, the lowest plasmon lies at 4.19 eV, where that polarisation's ε₁ rises through zero and ε₂, with the free electrons' part, is 3.3. With such a loss a zero counts only if its width is under a fifth of its energy, and this one's width is 0.82 eV. By axis, the lowest plasmons are: 4.19 eV across c and none under 8 eV (a zero at 0.54 eV is too damped) along c.", "Up to 8 eV, the mean ε₂ of the transitions between bands has local peaks of 14 at 1.5 eV, 5.5 at 4.8 eV and 5.6 at 6.8 eV. For light polarised across c, the ε₂ of the transitions between bands is already over 1 at 0.3 eV, the lowest energy that is looked at, so no onset is given. It is over 1 at the plasmon, so no clear window, in which it would stay under 1, opens there.", "At 633 nm, by axis, ε is −3.9 + 7.9i across c and 3.0 + 14i along c. Depending on the polarisation, it reflects 52% across c and 44% along c, a contrast of 7 points by the unrounded values.", "Between 0.5 and 5 eV, a small sphere of it in water absorbs with its most prominent peak at 3.96 eV, where its cross-section for each volume is 70 μm² per μm³ and ε is −1.5 + 4.0i for the polarisation that absorbs most. The sphere's plasmon needs ε₁ near −3.5 and a small ε₂.", "From 0.63 eV to 1.38 eV the crystal is hyperbolic: ε₁ is negative for one polarisation and positive for another, and in both larger in size than ε₂. The loss matters least at 0.77 eV, where ε is −68 + 17i across c and 9.2 + 2.2i along c. Its lower end is set by the positive ε₁, and just beyond it ε is 4.0 + 4.2i along c. Its upper end is set by the positive ε₁, and just beyond it ε is 22 + 23i along c."]}, "run_times": {"this_property": ["r²SCAN single point with independent-particle optics (8 atoms, 605 k-points, 124 bands, k·p interpolation between the k-points): 1.8 min on 4 vCPUs (AMD EPYC)."]}}